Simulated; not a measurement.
{"formula": "Ca2Cu3InGa4", "space_group": "P-4m2", "property": "orbital make-up of the electronic states", "method": {"name": "r²SCAN, with Löwdin's projections of the states", "program": "our DFT code", "known_error": "In our tests on 61 crystals, our DFT code and VASP agreed within 0.05 eV on a centre and 1 point on a share nine times in ten, but another choice of orbitals often changes a share by 10 to 60% of itself, and typically moves a centre by 0.1 eV, or by 0.3 for an early metal's d and 0.7 for a metal's p."}, "notes": ["Our DFT code projects the states on free atoms' orbitals, made orthogonal by Löwdin's method, and our own script averages over energy, so counts and shares are approximate.", "A shell's centre is the mean energy of the middle 80% of its filled states, over all its element's atoms, and its marks are the means around their 10% and 90% points. Its count includes its share of the bonds, so a formally empty shell has one too.", "Energies are from the Fermi level, and states are counted down to −12 eV, or −17 for In 5s, In 5p, Ga 4s and Ga 4p. A shell may have gaps between its marks, so its centre is a mean and needn't be a level. Weight in a distant band can pull a mark far out, and the centre too.", "Densities of states are of both spins, and are converged to about 5%, except beside narrow peaks and in dips. Those at the Fermi level are averaged over about 0.1 eV, so beside a steep edge they take in its tail.", "The rest of the states lies in shells that aren't named, such as most elements' outer s, or in no orbital, as between the atoms. Most metals' empty p shells aren't projected on, so their neighbours' counts and shares take in part of that weight.", "The empty d shell of Ca is projected on for the shares, and not for the counts.", "The d shell of Ca is wide enough to take in part of the neighbours' states, so its weight at the Fermi level can be too high.", "These states are calculated without spin–orbit coupling, which would split In 5p."], "structure": {"cell": {"a": 4.174, "c": 10.689}, "sites": [["Ca", "2g", 0, 0.5, 0.2621], ["Cu", "1a", 0, 0, 0], ["Cu", "2g", 0, 0.5, 0.6235], ["In", "1b", 0.5, 0.5, 0], ["Ga", "1c", 0.5, 0.5, 0.5], ["Ga", "1d", 0, 0, 0.5], ["Ga", "2g", 0, 0.5, 0.8463]], "relaxed_in": "r²SCAN", "starting_structure": "a calculated one from the Alexandria database"}, "values": {"filled_shells": {"Cu 3d": {"electrons_per_atom": 9.7, "centre_eV": -3.28, "lower_mark_eV": -4.0, "upper_mark_eV": -2.4}, "In 5s": {"electrons_per_atom": 1.0, "centre_eV": -6.35, "lower_mark_eV": -9.3, "upper_mark_eV": -1.9}, "In 5p": {"electrons_per_atom": 2.4, "centre_eV": -3.6, "lower_mark_eV": -7.6, "upper_mark_eV": -0.6}, "Ga 4s": {"electrons_per_atom": 1.3, "centre_eV": -6.3, "lower_mark_eV": -9.1, "upper_mark_eV": -1.7}, "Ga 4p": {"electrons_per_atom": 2.6, "centre_eV": -2.67, "lower_mark_eV": -6.7, "upper_mark_eV": -0.4}}, "states_at_the_fermi_level_per_eV_per_atom": 0.38, "mean_states_per_eV_per_atom_in_ranges_from_the_fermi_level": {"−1.5 to 0 eV": 0.44, "−0.3 to 0 eV": 0.4, "0 to 0.3 eV": 0.37, "0 to 1.5 eV": 0.3}, "shares_at_the_fermi_level_percent": {"Ga 4p": 50, "Ca 3d": 20, "Cu 3d": 9, "In 5p": 7, "Ga 4s": 5, "In 5s": 1, "the rest": 9}, "states_at_the_fermi_level_per_eV_per_atom_of_its_element": {"Ca 3d": 0.37, "Cu 3d": 0.11, "In 5s": 0.027, "In 5p": 0.27, "Ga 4s": 0.049, "Ga 4p": 0.47}}, "ground_state": {"method": "r²SCAN", "program": "our DFT code", "energy_above_hull_meV_per_atom": 48, "magnetic_order": "none"}, "notes_on_the_results": {"notes": ["Within 1.5 eV of the Fermi level the density of states, per eV and atom and averaged over about 0.1 eV, is highest (0.50) at −0.85 eV. Within 1.5 eV of the Fermi level it is lowest (0.21) at +1.45 eV."]}, "run_times": {"this_property": ["Our DFT code, r²SCAN single point with density of states, 2 runs (10 atoms, 324 k-points, 1,536-point k-mesh for the density of states): 32 to 35 s each on 16 vCPUs (AMD EPYC).", "Of these, the runs added for the analysis of the shells (methods run: r²SCAN) used 8.5 vCPU-minutes.", "Of these, the runs added for the analysis of the Fermi level (methods run: r²SCAN) used 9.3 vCPU-minutes.", "A calculation may also rest on runs that weren't added for it."]}}